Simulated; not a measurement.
{"formula": "Sm2O2S", "space_group": "P-3m1", "property": "Bader charges", "method": {"name": "r²SCAN, with Bader's analysis of the density", "program": "our DFT code", "known_error": "In our tests on ten compounds of lanthanides with 4f in the core, our DFT code's charge on the lanthanide was 0.03 to 0.08 e higher than VASP's, and no other element's differed by more."}, "notes": ["A Bader charge is not an oxidation state: in a salt it's usually smaller, and in an alloy it also counts how the atoms share the space.", "Our own script averages the atoms' charges, and gives any maximum of the density on a bond between two like atoms of a non-metal or metalloid to those atoms.", "The remaining notes are on the crystal's structure and ground state.", "Sm is calculated as trivalent, with its 4f electrons held in the core, so their moment and levels are left out. Its PAW file is pslibrary's, regenerated with an added f projector that was set by agreement with VASP.", "The gap in r²SCAN is usually too narrow, but the 4f levels that are left out, above all Pr's and Tb's, can really lie inside a wide gap, and make the real one narrower still."], "values": {"mean_charges_e": {"Sm": 2.1, "O": -1.4, "S": -1.4}, "mean_basin_volumes_Å3": {"Sm": 16.1, "O": 14.5, "S": 27.5}}, "structure": {"cell": {"a": 3.9, "c": 6.737}, "sites": [["Sm", "2d", "1/3", "2/3", 0.2816], ["O", "2d", "1/3", "2/3", 0.6289], ["S", "1a", 0, 0, 0]], "relaxed_in": "r²SCAN", "starting_structure": "a measured one from the Crystallography Open Database"}, "ground_state": {"method": "r²SCAN", "program": "our DFT code", "energy_above_hull_meV_per_atom": 0, "magnetic_order_without_4f_moments": "none"}, "run_times": {"this_property": ["Our DFT code, r²SCAN single point with Bader charges (5 atoms, 450 k-points): 4 s on 4 vCPUs (AMD EPYC)."]}}